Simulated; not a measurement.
{"formula": "BaCa2EuSb2O", "space_group": "I4mm", "property": "relaxed structure and formation energy", "method": {"name": "r²SCAN+rVV10", "program": "dft"}, "notes": ["A learned potential took the relaxation's first steps, and DFT finished it. No distortion of lower symmetry was looked for, except any that an order of spins or orbitals brings, so the crystal may be unstable against one.", "The hull is built from a list of measured and predicted phases of these elements, in the same method. Most of those were relaxed by a learned potential and then loosely by DFT, which in a few left the potential's cell as it was.", "A label such as Sb1 counts that element's sites, in the structure's order.", "Our list of phases has no other structure of this formula, so none was compared.", "r²SCAN can make the volume of a compound of divalent Eu 5% too small."], "caution": "Some of these results are doubtful; see the notes after them.", "structure": {"cell": {"a": 4.792, "c": 17.362}, "sites": [["Ba", "2a", 0, 0, 0], ["Ca", "4b", 0, 0.5, 0.1748], ["Eu", "2a", 0, 0, 0.3302], ["Sb", "2a", 0, 0, 0.5446], ["Sb", "2a", 0, 0, 0.8036], ["O", "2a", 0, 0, 0.1867]], "relaxed_in": "r²SCAN+rVV10", "before_relaxation": {"source": "a calculated one from the Open Quantum Materials Database", "space_group": "I4mm", "cell": {"a": 4.813, "c": 17.587}, "sites": [["Ba", "2a", 0, 0, 0], ["Ca", "4b", 0, 0.5, 0.1773], ["Eu", "2a", 0, 0, 0.3275], ["Sb", "2a", 0, 0, 0.5474], ["Sb", "2a", 0, 0, 0.8046], ["O", "2a", 0, 0, 0.192]]}}, "values": {"formation_energy_eV_per_atom": -1.901, "energy_above_hull_meV_per_atom": 7, "cohesive_energy_eV_per_atom": 4.4, "band_gap_eV": 0.0, "states_at_fermi_level_per_eV_per_atom": 0.06, "unenhanced_sommerfeld_coefficient_mJ_per_K2_per_mol_of_atoms": 0.15, "density_g_per_cm3": 5.24, "volume_Å3_per_atom": 28.48, "magnetic_order": "ferromagnetic", "kind_of_order_is_decided_in_this_method": false, "net_moment_μB_per_formula_unit": 7.0, "formation_energy_with_spin_orbit_eV_per_atom": -1.901, "band_gap_with_spin_orbit_eV": 0.0, "states_at_fermi_level_with_spin_orbit_per_eV_per_atom": null, "dimensions_of_bonding": 3, "is_polar": true, "nearest_neighbours_Å": {"Ca–O": 2.4, "Eu–O": 2.49, "Ba–O": 3.24, "Ca–Sb": 3.28}, "neighbours": {"Ba": "1 O at 3.24 Å and 5 Sb (1 at 3.41 and 4 at 3.48 Å)", "Ca": "2 O at 2.40 Å (170° apart) and 4 Sb (2 at 3.28 and 2 at 3.29 Å)", "Eu": "1 O at 2.49 Å, 5 Sb (4 at 3.42 and 1 at 3.72 Å) and 4 Ca at 3.61 Å", "Sb1": "4 Ca at 3.29 Å, 4 Ba at 3.48 Å and 1 Eu at 3.72 Å", "Sb2": "4 Ca at 3.28 Å, 1 Ba at 3.41 Å and 4 Eu at 3.42 Å", "O": "4 Ca at 2.40 Å, 1 Eu at 2.49 Å and 1 Ba at 3.24 Å [OCa₄EuBa octahedron, uneven bonds, angles 85 to 95°]"}, "shortest_distances_of_other_pairs_Å": {"Ca–Ca": 3.39, "Ba–Ca": 3.87}, "lowest_mixture_of_other_formulas": [{"formula": "Ba2Ca2Sb2O", "space_group": "I4/mmm", "share_of_atoms": 0.5, "formation_energy_eV_per_atom": -1.92, "structure_is_from": "OQMD"}, {"formula": "Ca2Eu2Sb2O", "space_group": "I4/mmm", "share_of_atoms": 0.5, "formation_energy_eV_per_atom": -1.896, "structure_is_from": "OQMD"}], "energy_above_that_mixture_meV_per_atom": 7}, "notes_on_the_results": {"notes": ["The values with spin–orbit coupling rest on a further run, with no atom moved and the spins started along c. All the others leave it out. The states vary steeply with energy near the Fermi level, so their average can be far from the density at that level itself.", "The states at the Fermi level are averaged over about 0.1 eV. Its bands overlap so little that this average may be what gives it most of them, so they and the Sommerfeld coefficient are only rough.", "Another state ties with parallel spins, which are shown by convention.", "The formation energy is relative to bcc Ba, fcc Ca, distorted bcc Eu (antiferromagnetic in r²SCAN+rVV10), rhombohedral Sb and O₂ molecules.", "The magnetic order is undecided, since the lowest states are too close to rank with confidence.", "Any gap is under 0.05 eV, as the valence and conduction bands touch or nearly do. r²SCAN puts europium's filled 4f states too high, which often closes a gap, and then makes its magnetic order unreliable. In that functional the crystal's electrons nearly fill whole bands, so the real one may well be a semiconductor.", "With spin–orbit coupling it has no gap, as the valence and conduction bands, of both spins together, overlap by at least 0.03 eV. Without it there is none, as they touch.", "r²SCAN+rVV10 can choose the wrong magnetic order in a metal."], "on_the_method": {"known_error": "On compounds with a large volume per atom in our tests, it missed measured formation enthalpies by 0.06 eV per atom and volumes by 1.7% on average. Its competing phases and elements may have used any of our builds. Put on one zero, their energies agreed within 0.13 meV per atom in nine of ten, but about one magnetic run in fifty ended in another state."}}, "run_times": {"relaxation_and_ground_state": ["The learned potential PET-OMat, first guess at the structure, which DFT may not use (7 atoms): 8 s on 4 vCPUs (Intel Xeon).", "r²SCAN+rVV10 single point, 3 runs (7 atoms, spin-polarised): from 26 s (75 k-points) to 27 s (243 k-points, light settings) on 4 vCPUs (Intel Xeon), summing to 80 s.", "r²SCAN+rVV10 single point, 5 runs (spin-polarised): from 6 s (14 atoms, 100 k-points, light settings) to 31 s (14 atoms, 256 k-points) on 16 vCPUs, summing to 90 s.", "r²SCAN+rVV10 relaxation (7 atoms, 243 k-points, spin-polarised, 8 steps): 36 s on 16 vCPUs (Intel Xeon).", "r²SCAN+rVV10 single point with band energies, 4 runs (7 atoms, 512 k-points, spin-polarised): from 18 s (bands at 4 k-points) to 59 s (bands at 346 k-points) on 16 vCPUs (Intel Xeon), summing to 2.6 min.", "r²SCAN+rVV10 single point with density of states (7 atoms, 147 k-points, 1,176-point k-mesh for the density of states, spin-polarised): 32 s on 16 vCPUs (Intel Xeon).", "r²SCAN+rVV10+SOC single point with density of states (7 atoms, 147 k-points, 1,176-point k-mesh for the density of states): 2.1 min on 16 vCPUs (Intel Xeon).", "r²SCAN+rVV10+SOC single point with band energies (7 atoms, 147 k-points, bands at 10 k-points): 22 s on 16 vCPUs (Intel Xeon).", "Together these used 2.1 vCPU-hours."]}}